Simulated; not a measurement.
{"formula": "Rb2Pa(IO3)6", "space_group": "R-3", "property": "refractive index and optical absorption", "method": {"name": "r²SCAN by independent particles, moved to HSE06's gap, without excitons, local fields, phonons or spin–orbit coupling", "program": "dft", "known_error": "In our test on PbTe, whose gap spin–orbit coupling nearly closes, this method falsely made it a solar cell of 28% efficiency."}, "notes": ["Spin–orbit coupling, which is left out, splits a partly filled f shell, and may change the gap and this spectrum markedly.", "The onsets share the error of HSE06's gap. We have no test on such magnets, and in our tests on four magnetic dioxides of actinides HSE06 missed the measured gap by 0.3 eV on average.", "Coordinates of k are in the reciprocal axes of the conventional cell.", "The remaining notes are on the crystal's structure and ground state.", "Few compounds of Pa have been made, so a missing competing phase is likelier than usual.", "A partly filled 5f shell has several states in r²SCAN, and a calculation can end in one that is up to 0.1 eV per atom above the lowest, with another gap and another ranking of the magnetic orders.", "r²SCAN puts the filled 5f levels of protactinium too high and the empty ones too low, so the real gap may be much wider than r²SCAN's, as it was by 1.5 to 2 eV in our tests of three dioxides.", "The ground state's two gaps alone don't show whether spin–orbit coupling has inverted the bands.", "With spin–orbit coupling a gap in r²SCAN is usually too narrow, unless the bands are inverted, so it needn't be nearer the real one than the gap without.", "r²SCAN can choose the wrong magnetic order, or give one to a crystal that really has none."], "caution": "Some of these results are doubtful; see the notes after them.", "values": {"refractive_index_at_long_wavelengths": 1.88, "electronic_permittivity": 3.55, "refractive_index_at_589_nm": 1.93, "refractive_index_at_589_nm_by_polarisation": {"across c": 1.9, "along c": 1.98}, "birefringence_at_long_wavelengths": 0.081, "birefringence_at_589_nm": 0.073, "abbe_number": null, "onset_of_direct_absorption_at_1_per_μm_eV": 5.02, "onset_above_band_gap_eV": 3.14, "onset_of_direct_absorption_at_10_per_μm_eV": 5.66, "direct_absorption_at_589_nm_per_μm": 0.45, "efficiency_of_an_ideal_solar_cell_0.5_μm_thick_by_direct_absorption_percent": 5.1}, "structure": {"cell": {"a": 11.819, "c": 11.818}, "sites": [["Rb", "6c", 0, 0, 0.336], ["Pa", "3a", 0, 0, 0], ["I", "18f", 0.0075, 0.3881, 0.7874], ["O", "18f", 0.0385, 0.1642, 0.1199], ["O", "18f", 0.0414, 0.5827, 0.3493], ["O", "18f", 0.0738, 0.554, 0.12]], "relaxed_in": "r²SCAN", "starting_structure": "a guess, made by putting other elements into another crystal's structure, and relaxing or resizing it with learned potentials"}, "ground_state": {"method": "r²SCAN", "program": "dft", "energy_above_hull_meV_per_atom": 29, "magnetic_order": "ferromagnetic", "kind_of_order_is_decided_in_this_method": false}, "notes_on_the_results": {"notes": ["Spin–orbit coupling takes much of r²SCAN's gap, so this spectrum, which lacks it, may be far from the real one.", "Every transition is moved up by 1.42 eV, which makes the least direct gap 1.89 eV, as in HSE06. That is also its band gap, to within 0.02 eV.", "The transition across r²SCAN's least direct gap, at the zone-boundary point k = (0, 1, 0.5), is forbidden or nearly so: its Kane energy 2|p|²/m is under 0.01 eV. No transition at that point up to 3.0 eV higher has a mean Kane energy of 1 eV.", "Direct absorption that is under 1 per μm, but can still matter in a thick piece, begins at the least direct gap of 1.89 eV.", "Some polarisation reaches 1 per μm at 4.05 eV, and each has done so by 4.98 eV. But they don't all reach it at once until 5.62 eV. By axis, it is first reached at 4.97 eV across c and 4.05 eV along c.", "Up to 9 eV, the mean ε₂, smoothed by 0.1 eV, has peaks of 4.5 at 6.1 eV and 4.8 at 7.8 eV.", "Light of 589 nm lies above the direct gap, so the index there is the real part of a complex one, which we haven't tested and which can change fast with the wavelength. The mean index rises by 0.0082 from 656 to 486 nm, for an Abbe number of 113.6, which doesn't count, since the crystal absorbs at or near those wavelengths.", "Sunlight (AM1.5G) offers 17.6 mA/cm² above the band gap of 1.88 eV, of which a film 500 nm thick on a mirror, with no reflection at its front, absorbs 3.6. With only the radiative loss of a perfect absorber with that gap, a film's efficiency would be 5.1%. That is as uncertain as the absorption near the edge.", "The shift exceeds the gap that it corrects, so the strength of the absorption near the edge is uncertain. Where that absorption is strong, the index is uncertain too, even at long wavelengths. In a magnet one shift for all transitions is crude, and those within an ion's own shell, which colour many such crystals, are missing. With Pa, spin–orbit coupling could lower the edge by anything from almost nothing to about 1.2 eV, and no value from this spectrum is corrected for that. If p, d or f levels of Pa and I form a band edge, spin–orbit coupling mixes them, which can brighten a weak or forbidden transition, though not one that parity forbids, and can shrink the spread between polarisations. r²SCAN misplaces the f levels of Pa, so the transitions from or to them are unreliable.", "The remaining notes are on the crystal's structure and ground state.", "The ground state's moments on protactinium are the spins alone, without the orbital moments that spin–orbit coupling brings. The real moments on protactinium, and their order, may be quite different, or they may vanish.", "The magnetic order is undecided, since the lowest states are too close to rank with confidence. The spins lie 7.9 Å or more apart and hardly couple, so they would be paramagnetic at all but the lowest temperatures."]}, "run_times": {"this_property": ["HSE06 single point with band energies (27 atoms, 3×3×3 k-mesh, bands at 3 k-points, spin-polarised): 8.6 min on 16 vCPUs (Intel Xeon).", "HSE06 single point with band energies (27 atoms, 3×3×3 k-mesh, bands at 3 k-points, spin-polarised): 5.6 min on 32 vCPUs (Intel Xeon).", "PBEsol+U single point, 2 runs (27 atoms, 2×2×2 k-mesh, spin-polarised): 9 to 41 s each on 4 vCPUs.", "PBEsol+U search for the lowest filling of the orbitals (27 atoms, 2×2×2 k-mesh, spin-polarised, light settings): 6 s on 4 vCPUs (AMD EPYC).", "r²SCAN single point with independent-particle optics, 2 runs (27 atoms, 100 k-points, spin-polarised): 69 s (1 k-point for the optics, 44 empty bands) and 20 min (107 empty bands, k·p interpolation between the k-points) on 16 vCPUs (Intel Xeon).", "Together these used 11 vCPU-hours."]}}